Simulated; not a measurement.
{"series": "dissociative adsorption, as the reaction changes (crystal: Ge; face: (001)-2×1; cover of the other sites: H; at neighbouring atoms of two dimers in one row (bare Ge and bare Sn))", "what_changes": "the reaction", "about": "These values are gathered from the members' own records, and the series may have further members that aren't given here. A pair of members is compared in the methods that have both. The methods disagree on it if two put it in opposite orders, each by more than any stated margin, and it's otherwise too close to tell if one is within that margin. Signs are counted likewise. A percentage is null where the mean size is within the margin. Agreement between methods doesn't show that they're right.", "quantities": [{"quantity": "the barrier from the lowest earlier minimum on the surface to the saddle, in eV", "methods_and_checks": ["Plane-wave PAW DFT on slabs in the DFT code, with no zero-point terms. A learned potential proposed the structures, r²SCAN+rVV10 converged them, and any other method is a single point on those. This sort of step missed our check against measurements. Against 3 measured activation energies of hydrides' and HCl's sticking on Si(001) and Ge(001), with zero-point terms added and the lowest of our mechanisms for each, r²SCAN+rVV10 was off by 0.33 eV on average (98% of their mean size), and too low in each. On the same structures the error was 0.26 eV (77%) in HSE06-D3(BJ), 0.21 eV (62%) in rev-vdW-DF2, 0.19 eV (57%) in RPBE. An apparent activation energy of sticking is only a rough measure of the saddle's energy from the gas. RPBE has no dispersion term, so can put a state that dispersion binds, as it does a large adsorbed molecule, far too high. The methods' agreement is therefore also counted without it. A value “on a cluster” is a hybrid's on the slab, corrected to the named method on a cluster that is cut from it, and so isn't independent of that hybrid's."], "members": [{"member": "BCl₃(g) → BCl₂* + Cl*", "note": "A path with no barrier was found."}, {"member": "Ga(CH₃)₃(g) → Ga(CH₃)₂* + CH₃*", "note": "A path with no barrier was found."}, {"member": "GaCl₃(g) → GaCl₂* + Cl*", "note": "No saddle was found, and the barrier is unknown."}, {"member": "GeCl₄(g) → GeCl₃* + Cl*", "note": "Its own record lists a doubt. Its reaction energy is for the product in which GeCl₃ goes to the Ge atom and Cl to the Sn atom, and its other values are for a path on which GeCl₃ goes to the Sn atom and Cl to the Ge atom.", "r²SCAN+rVV10": 0.34, "HSE06-D3(BJ)": 0.4, "rev-vdW-DF2": 0.28, "RPBE": 0.1, "ωB97M-V on a cluster": 0.48}, {"member": "Ge₂H₆(g) → GeH₃* + GeH₃*", "note": "Its value was withheld."}, {"member": "SiCl₄(g) → SiCl₃* + Cl*", "note": "Its own record lists a doubt.", "r²SCAN+rVV10": 0.52, "HSE06-D3(BJ)": 0.56, "rev-vdW-DF2": 0.54, "RPBE": 0.48, "ωB97M-V on a cluster": 0.67}, {"member": "SiHCl₃(g) → SiHCl₂* + Cl*", "r²SCAN+rVV10": 0.43, "HSE06-D3(BJ)": 0.45, "rev-vdW-DF2": 0.49, "RPBE": 0.42, "ωB97M-V on a cluster": 0.53}, {"member": "SiH₂Cl₂(g) → SiH₂Cl* + Cl*", "r²SCAN+rVV10": 0.5, "HSE06-D3(BJ)": 0.53, "rev-vdW-DF2": 0.56, "RPBE": 0.41, "ωB97M-V on a cluster": 0.63}, {"member": "SiH₃CH₃(g) → SiH₃* + CH₃*", "r²SCAN+rVV10": 1.34, "HSE06-D3(BJ)": 1.34, "rev-vdW-DF2": 1.43, "RPBE": 1.47, "ωB97M-V on a cluster": 1.39}, {"member": "SiH₃Cl(g) → SiH₃* + Cl*", "r²SCAN+rVV10": 0.5, "HSE06-D3(BJ)": 0.53, "rev-vdW-DF2": 0.6, "RPBE": 0.68, "ωB97M-V on a cluster": 0.63}, {"member": "Si₂H₆(g) → SiH₃* + SiH₃*", "note": "Its own record lists a doubt.", "r²SCAN+rVV10": 0.53, "HSE06-D3(BJ)": 0.63, "rev-vdW-DF2": 0.64, "RPBE": 0.75, "ωB97M-V on a cluster": 0.96}, {"member": "Si₃H₈(g) → Si₂H₅* + SiH₃*", "note": "Its own record lists a doubt. Its reaction energy is for the product in which Si₂H₅ goes to the Sn atom and SiH₃ to the Ge atom, and its other values are for a path on which Si₂H₅ goes to the Ge atom and SiH₃ to the Sn atom.", "r²SCAN+rVV10": 0.44, "HSE06-D3(BJ)": 0.56, "rev-vdW-DF2": 0.59, "RPBE": 0.54, "ωB97M-V on a cluster": 0.81}, {"member": "SnCl₄(g) → SnCl₃* + Cl*", "note": "A path with no barrier was found."}], "agreement": {"margin": 0.03, "all methods but RPBE and ωB97M-V on a cluster": {"on_each_member's_sign": {"agree": 8, "disagree": 0}, "on_each_pair's_order": {"agree": 18, "disagree": 1, "too_close_to_tell": 9}}, "all methods": {"on_each_member's_sign": {"agree": 8, "disagree": 0}, "on_each_pair's_order": {"agree": 17, "disagree": 4, "too_close_to_tell": 7}}, "HSE06-D3(BJ) against r²SCAN+rVV10": {"on_each_member's_sign": {"agree": 8, "disagree": 0}, "on_each_pair's_order": {"agree": 18, "disagree": 0, "too_close_to_tell": 10}, "mean_difference": 0.05, "mean_absolute_difference_as_percent_of_the_mean_size": 8.7, "mean_absolute_difference_in_changes_between_members_as_percent_of_their_mean_size": 17.3}, "rev-vdW-DF2 against r²SCAN+rVV10": {"on_each_member's_sign": {"agree": 8, "disagree": 0}, "on_each_pair's_order": {"agree": 18, "disagree": 1, "too_close_to_tell": 9}, "mean_difference": 0.0662, "mean_absolute_difference_as_percent_of_the_mean_size": 14.1, "mean_absolute_difference_in_changes_between_members_as_percent_of_their_mean_size": 26.7}, "RPBE against r²SCAN+rVV10": {"on_each_member's_sign": {"agree": 8, "disagree": 0}, "on_each_pair's_order": {"agree": 18, "disagree": 2, "too_close_to_tell": 8}, "mean_difference": 0.0312, "mean_absolute_difference_as_percent_of_the_mean_size": 22.0, "mean_absolute_difference_in_changes_between_members_as_percent_of_their_mean_size": 67.1}, "ωB97M-V on a cluster against r²SCAN+rVV10": {"on_each_member's_sign": {"agree": 8, "disagree": 0}, "on_each_pair's_order": {"agree": 18, "disagree": 3, "too_close_to_tell": 7}, "mean_difference": 0.187, "mean_absolute_difference_as_percent_of_the_mean_size": 32.6, "mean_absolute_difference_in_changes_between_members_as_percent_of_their_mean_size": 52.7}}}, {"quantity": "the largest rise on the whole way from the reactants to the products, any desorption included, in eV", "methods_and_checks": ["Plane-wave PAW DFT on slabs in the DFT code, with no zero-point terms. A learned potential proposed the structures, r²SCAN+rVV10 converged them, and any other method is a single point on those. This sort of step missed our check against measurements. Against 3 measured activation energies of hydrides' and HCl's sticking on Si(001) and Ge(001), with zero-point terms added and the lowest of our mechanisms for each, r²SCAN+rVV10 was off by 0.33 eV on average (98% of their mean size), and too low in each. On the same structures the error was 0.26 eV (77%) in HSE06-D3(BJ), 0.21 eV (62%) in rev-vdW-DF2, 0.19 eV (57%) in RPBE. An apparent activation energy of sticking is only a rough measure of the saddle's energy from the gas. RPBE has no dispersion term, so can put a state that dispersion binds, as it does a large adsorbed molecule, far too high. The methods' agreement is therefore also counted without it. A value “on a cluster” is a hybrid's on the slab, corrected to the named method on a cluster that is cut from it, and so isn't independent of that hybrid's."], "members": [{"member": "BCl₃(g) → BCl₂* + Cl*", "note": "No saddle was found.", "r²SCAN+rVV10": 0.0}, {"member": "Ga(CH₃)₃(g) → Ga(CH₃)₂* + CH₃*", "note": "No saddle was found. Its reaction energy is for the product in which Ga(CH₃)₂ goes to the Sn atom and CH₃ to the Ge atom, and its other values are for a path on which Ga(CH₃)₂ goes to the Ge atom and CH₃ to the Sn atom.", "r²SCAN+rVV10": 0.0}, {"member": "GaCl₃(g) → GaCl₂* + Cl*", "note": "No saddle was found, and the barrier is unknown."}, {"member": "GeCl₄(g) → GeCl₃* + Cl*", "note": "Its own record lists a doubt. Its reaction energy is for the product in which GeCl₃ goes to the Ge atom and Cl to the Sn atom, and its other values are for a path on which GeCl₃ goes to the Sn atom and Cl to the Ge atom.", "r²SCAN+rVV10": 0.34, "HSE06-D3(BJ)": 0.4, "rev-vdW-DF2": 0.28, "RPBE": 0.51, "ωB97M-V on a cluster": 0.48}, {"member": "Ge₂H₆(g) → GeH₃* + GeH₃*", "note": "Its value was withheld."}, {"member": "SiCl₄(g) → SiCl₃* + Cl*", "note": "Its own record lists a doubt.", "r²SCAN+rVV10": 0.52, "HSE06-D3(BJ)": 0.56, "rev-vdW-DF2": 0.54, "RPBE": 0.86, "ωB97M-V on a cluster": 0.67}, {"member": "SiHCl₃(g) → SiHCl₂* + Cl*", "r²SCAN+rVV10": 0.43, "HSE06-D3(BJ)": 0.45, "rev-vdW-DF2": 0.49, "RPBE": 0.8, "ωB97M-V on a cluster": 0.53}, {"member": "SiH₂Cl₂(g) → SiH₂Cl* + Cl*", "r²SCAN+rVV10": 0.5, "HSE06-D3(BJ)": 0.53, "rev-vdW-DF2": 0.56, "RPBE": 0.79, "ωB97M-V on a cluster": 0.63}, {"member": "SiH₃CH₃(g) → SiH₃* + CH₃*", "r²SCAN+rVV10": 1.34, "HSE06-D3(BJ)": 1.34, "rev-vdW-DF2": 1.43, "RPBE": 1.63, "ωB97M-V on a cluster": 1.39}, {"member": "SiH₃Cl(g) → SiH₃* + Cl*", "r²SCAN+rVV10": 0.5, "HSE06-D3(BJ)": 0.53, "rev-vdW-DF2": 0.6, "RPBE": 0.82, "ωB97M-V on a cluster": 0.63}, {"member": "Si₂H₆(g) → SiH₃* + SiH₃*", "note": "Its own record lists a doubt.", "r²SCAN+rVV10": 0.53, "HSE06-D3(BJ)": 0.63, "rev-vdW-DF2": 0.64, "RPBE": 0.97, "ωB97M-V on a cluster": 0.96}, {"member": "Si₃H₈(g) → Si₂H₅* + SiH₃*", "note": "Its own record lists a doubt. Its reaction energy is for the product in which Si₂H₅ goes to the Sn atom and SiH₃ to the Ge atom, and its other values are for a path on which Si₂H₅ goes to the Ge atom and SiH₃ to the Sn atom.", "r²SCAN+rVV10": 0.44, "HSE06-D3(BJ)": 0.56, "rev-vdW-DF2": 0.59, "RPBE": 0.95, "ωB97M-V on a cluster": 0.81}, {"member": "SnCl₄(g) → SnCl₃* + Cl*", "note": "No saddle was found. Its reaction energy is for the product in which SnCl₃ goes to the Ge atom and Cl to the Sn atom, and its other values are for a path on which SnCl₃ goes to the Sn atom and Cl to the Ge atom.", "r²SCAN+rVV10": 0.0}], "agreement": {"margin": 0.03, "all methods but RPBE and ωB97M-V on a cluster": {"on_each_member's_sign": {"agree": 8, "disagree": 0}, "on_each_pair's_order": {"agree": 18, "disagree": 1, "too_close_to_tell": 9}}, "all methods": {"on_each_member's_sign": {"agree": 8, "disagree": 0}, "on_each_pair's_order": {"agree": 15, "disagree": 4, "too_close_to_tell": 9}}, "HSE06-D3(BJ) against r²SCAN+rVV10": {"on_each_member's_sign": {"agree": 8, "disagree": 0}, "on_each_pair's_order": {"agree": 18, "disagree": 0, "too_close_to_tell": 10}, "mean_difference": 0.05, "mean_absolute_difference_as_percent_of_the_mean_size": 8.7, "mean_absolute_difference_in_changes_between_members_as_percent_of_their_mean_size": 17.3}, "rev-vdW-DF2 against r²SCAN+rVV10": {"on_each_member's_sign": {"agree": 8, "disagree": 0}, "on_each_pair's_order": {"agree": 18, "disagree": 1, "too_close_to_tell": 9}, "mean_difference": 0.0662, "mean_absolute_difference_as_percent_of_the_mean_size": 14.1, "mean_absolute_difference_in_changes_between_members_as_percent_of_their_mean_size": 26.7}, "RPBE against r²SCAN+rVV10": {"on_each_member's_sign": {"agree": 8, "disagree": 0}, "on_each_pair's_order": {"agree": 15, "disagree": 3, "too_close_to_tell": 10}, "mean_difference": 0.341, "mean_absolute_difference_as_percent_of_the_mean_size": 59.3, "mean_absolute_difference_in_changes_between_members_as_percent_of_their_mean_size": 43.8}, "ωB97M-V on a cluster against r²SCAN+rVV10": {"on_each_member's_sign": {"agree": 8, "disagree": 0}, "on_each_pair's_order": {"agree": 18, "disagree": 3, "too_close_to_tell": 7}, "mean_difference": 0.187, "mean_absolute_difference_as_percent_of_the_mean_size": 32.6, "mean_absolute_difference_in_changes_between_members_as_percent_of_their_mean_size": 52.7}}}, {"quantity": "the saddle's energy from the gas, in eV", "methods_and_checks": ["Plane-wave PAW DFT on slabs in the DFT code, with no zero-point terms. A learned potential proposed the structures, r²SCAN+rVV10 converged them, and any other method is a single point on those. This sort of step missed our check against measurements. Against 3 measured activation energies of hydrides' and HCl's sticking on Si(001) and Ge(001), with zero-point terms added and the lowest of our mechanisms for each, r²SCAN+rVV10 was off by 0.33 eV on average (98% of their mean size), and too low in each. On the same structures the error was 0.26 eV (77%) in HSE06-D3(BJ), 0.21 eV (62%) in rev-vdW-DF2, 0.19 eV (57%) in RPBE. An apparent activation energy of sticking is only a rough measure of the saddle's energy from the gas. RPBE has no dispersion term, so can put a state that dispersion binds, as it does a large adsorbed molecule, far too high. The methods' agreement is therefore also counted without it. A value “on a cluster” is a hybrid's on the slab, corrected to the named method on a cluster that is cut from it, and so isn't independent of that hybrid's."], "members": [{"member": "BCl₃(g) → BCl₂* + Cl*", "note": "A path with no barrier was found."}, {"member": "Ga(CH₃)₃(g) → Ga(CH₃)₂* + CH₃*", "note": "A path with no barrier was found."}, {"member": "GaCl₃(g) → GaCl₂* + Cl*", "note": "No saddle was found, and the barrier is unknown."}, {"member": "GeCl₄(g) → GeCl₃* + Cl*", "note": "Its own record lists a doubt. Its reaction energy is for the product in which GeCl₃ goes to the Ge atom and Cl to the Sn atom, and its other values are for a path on which GeCl₃ goes to the Sn atom and Cl to the Ge atom.", "r²SCAN+rVV10": -0.14, "HSE06-D3(BJ)": -0.27, "rev-vdW-DF2": -0.14, "RPBE": 0.51, "ωB97M-V on a cluster": -0.14}, {"member": "Ge₂H₆(g) → GeH₃* + GeH₃*", "note": "Its value was withheld."}, {"member": "SiCl₄(g) → SiCl₃* + Cl*", "note": "Its own record lists a doubt.", "r²SCAN+rVV10": 0.06, "HSE06-D3(BJ)": -0.09, "rev-vdW-DF2": 0.14, "RPBE": 0.86, "ωB97M-V on a cluster": 0.06}, {"member": "SiHCl₃(g) → SiHCl₂* + Cl*", "r²SCAN+rVV10": -0.07, "HSE06-D3(BJ)": -0.24, "rev-vdW-DF2": 0.06, "RPBE": 0.8, "ωB97M-V on a cluster": -0.13}, {"member": "SiH₂Cl₂(g) → SiH₂Cl* + Cl*", "r²SCAN+rVV10": -0.01, "HSE06-D3(BJ)": -0.15, "rev-vdW-DF2": 0.12, "RPBE": 0.79, "ωB97M-V on a cluster": -0.05}, {"member": "SiH₃CH₃(g) → SiH₃* + CH₃*", "r²SCAN+rVV10": 0.8, "HSE06-D3(BJ)": 0.69, "rev-vdW-DF2": 0.98, "RPBE": 1.63, "ωB97M-V on a cluster": 0.79}, {"member": "SiH₃Cl(g) → SiH₃* + Cl*", "r²SCAN+rVV10": 0.03, "HSE06-D3(BJ)": -0.07, "rev-vdW-DF2": 0.19, "RPBE": 0.82, "ωB97M-V on a cluster": 0.03}, {"member": "Si₂H₆(g) → SiH₃* + SiH₃*", "note": "Its own record lists a doubt.", "r²SCAN+rVV10": 0.04, "HSE06-D3(BJ)": -0.03, "rev-vdW-DF2": 0.24, "RPBE": 0.97, "ωB97M-V on a cluster": 0.37}, {"member": "Si₃H₈(g) → Si₂H₅* + SiH₃*", "note": "Its own record lists a doubt. Its reaction energy is for the product in which Si₂H₅ goes to the Sn atom and SiH₃ to the Ge atom, and its other values are for a path on which Si₂H₅ goes to the Ge atom and SiH₃ to the Sn atom.", "r²SCAN+rVV10": -0.19, "HSE06-D3(BJ)": -0.32, "rev-vdW-DF2": 0.03, "RPBE": 0.95, "ωB97M-V on a cluster": 0.04}, {"member": "SnCl₄(g) → SnCl₃* + Cl*", "note": "A path with no barrier was found."}], "agreement": {"margin": 0.03, "all methods but RPBE and ωB97M-V on a cluster": {"on_each_member's_sign": {"agree": 2, "disagree": 4, "too_close_to_tell": 2}, "on_each_pair's_order": {"agree": 21, "disagree": 1, "too_close_to_tell": 6}}, "all methods": {"on_each_member's_sign": {"agree": 1, "disagree": 6, "too_close_to_tell": 1}, "on_each_pair's_order": {"agree": 14, "disagree": 6, "too_close_to_tell": 8}}, "HSE06-D3(BJ) against r²SCAN+rVV10": {"on_each_member's_sign": {"agree": 4, "disagree": 1, "too_close_to_tell": 3}, "on_each_pair's_order": {"agree": 24, "disagree": 0, "too_close_to_tell": 4}, "mean_difference": -0.125, "mean_absolute_difference_as_percent_of_the_mean_size": 74.6, "mean_absolute_difference_in_changes_between_members_as_percent_of_their_mean_size": 12.5}, "rev-vdW-DF2 against r²SCAN+rVV10": {"on_each_member's_sign": {"agree": 4, "disagree": 1, "too_close_to_tell": 3}, "on_each_pair's_order": {"agree": 22, "disagree": 1, "too_close_to_tell": 5}, "mean_difference": 0.137, "mean_absolute_difference_as_percent_of_the_mean_size": 82.1, "mean_absolute_difference_in_changes_between_members_as_percent_of_their_mean_size": 28.0}, "RPBE against r²SCAN+rVV10": {"on_each_member's_sign": {"agree": 3, "disagree": 3, "too_close_to_tell": 2}, "on_each_pair's_order": {"agree": 16, "disagree": 5, "too_close_to_tell": 7}, "mean_difference": 0.851, "mean_absolute_difference_as_percent_of_the_mean_size": 508.2, "mean_absolute_difference_in_changes_between_members_as_percent_of_their_mean_size": 52.7}, "ωB97M-V on a cluster against r²SCAN+rVV10": {"on_each_member's_sign": {"agree": 5, "disagree": 1, "too_close_to_tell": 2}, "on_each_pair's_order": {"agree": 19, "disagree": 3, "too_close_to_tell": 6}, "mean_difference": 0.0563, "mean_absolute_difference_as_percent_of_the_mean_size": 50.0, "mean_absolute_difference_in_changes_between_members_as_percent_of_their_mean_size": 49.5}}}, {"quantity": "the reaction energy, in eV", "methods_and_checks": ["Plane-wave PAW DFT on slabs in the DFT code, with no zero-point terms. A learned potential proposed the structures, r²SCAN+rVV10 converged them, and any other method is a single point on those. This sort of step missed our check against measurements. Against 3 measured activation energies of hydrides' and HCl's sticking on Si(001) and Ge(001), with zero-point terms added and the lowest of our mechanisms for each, r²SCAN+rVV10 was off by 0.33 eV on average (98% of their mean size), and too low in each. On the same structures the error was 0.26 eV (77%) in HSE06-D3(BJ), 0.21 eV (62%) in rev-vdW-DF2, 0.19 eV (57%) in RPBE. An apparent activation energy of sticking is only a rough measure of the saddle's energy from the gas. RPBE has no dispersion term, so can put a state that dispersion binds, as it does a large adsorbed molecule, far too high. The methods' agreement is therefore also counted without it. A value “on a cluster” is a hybrid's on the slab, corrected to the named method on a cluster that is cut from it, and so isn't independent of that hybrid's."], "members": [{"member": "BCl₃(g) → BCl₂* + Cl*", "r²SCAN+rVV10": -1.64, "HSE06-D3(BJ)": -1.77, "rev-vdW-DF2": -1.21, "RPBE": -0.65, "ωB97M-V on a cluster": -1.8}, {"member": "Ga(CH₃)₃(g) → Ga(CH₃)₂* + CH₃*", "note": "Its reaction energy is for the product in which Ga(CH₃)₂ goes to the Sn atom and CH₃ to the Ge atom, and its other values are for a path on which Ga(CH₃)₂ goes to the Ge atom and CH₃ to the Sn atom.", "r²SCAN+rVV10": -2.12, "HSE06-D3(BJ)": -2.28, "rev-vdW-DF2": -1.73, "RPBE": -1.12}, {"member": "GeCl₄(g) → GeCl₃* + Cl*", "note": "Its own record lists a doubt. In RPBE another of its products lies lower. Its reaction energy is for the product in which GeCl₃ goes to the Ge atom and Cl to the Sn atom, and its other values are for a path on which GeCl₃ goes to the Sn atom and Cl to the Ge atom.", "r²SCAN+rVV10": -2.51, "HSE06-D3(BJ)": -2.75, "rev-vdW-DF2": -2.14, "RPBE": -1.25}, {"member": "Ge₂H₆(g) → GeH₃* + GeH₃*", "note": "Its own record lists a doubt.", "r²SCAN+rVV10": -2.05, "HSE06-D3(BJ)": -2.28, "rev-vdW-DF2": -1.65, "RPBE": -1.11, "ωB97M-V on a cluster": -2.27}, {"member": "SiCl₄(g) → SiCl₃* + Cl*", "note": "Its own record lists a doubt.", "r²SCAN+rVV10": -1.8, "HSE06-D3(BJ)": -2.07, "rev-vdW-DF2": -1.43, "RPBE": -0.6, "ωB97M-V on a cluster": -2.01}, {"member": "SiHCl₃(g) → SiHCl₂* + Cl*", "r²SCAN+rVV10": -1.73, "HSE06-D3(BJ)": -1.97, "rev-vdW-DF2": -1.35, "RPBE": -0.69}, {"member": "SiH₂Cl₂(g) → SiH₂Cl* + Cl*", "r²SCAN+rVV10": -1.67, "HSE06-D3(BJ)": -1.87, "rev-vdW-DF2": -1.28, "RPBE": -0.65, "ωB97M-V on a cluster": -1.84}, {"member": "SiH₃CH₃(g) → SiH₃* + CH₃*", "r²SCAN+rVV10": -1.48, "HSE06-D3(BJ)": -1.64, "rev-vdW-DF2": -1.09, "RPBE": -0.68, "ωB97M-V on a cluster": -1.63}, {"member": "SiH₃Cl(g) → SiH₃* + Cl*", "r²SCAN+rVV10": -1.67, "HSE06-D3(BJ)": -1.83, "rev-vdW-DF2": -1.28, "RPBE": -0.87, "ωB97M-V on a cluster": -1.8}, {"member": "Si₂H₆(g) → SiH₃* + SiH₃*", "note": "Its own record lists a doubt.", "r²SCAN+rVV10": -2.0, "HSE06-D3(BJ)": -2.21, "rev-vdW-DF2": -1.59, "RPBE": -1.06, "ωB97M-V on a cluster": -2.23}, {"member": "Si₃H₈(g) → Si₂H₅* + SiH₃*", "note": "Its own record lists a doubt. Its reaction energy is for the product in which Si₂H₅ goes to the Sn atom and SiH₃ to the Ge atom, and its other values are for a path on which Si₂H₅ goes to the Ge atom and SiH₃ to the Sn atom.", "r²SCAN+rVV10": -2.13, "HSE06-D3(BJ)": -2.42, "rev-vdW-DF2": -1.72, "RPBE": -0.9}, {"member": "SnCl₄(g) → SnCl₃* + Cl*", "note": "In RPBE another of its products lies lower. Its reaction energy is for the product in which SnCl₃ goes to the Ge atom and Cl to the Sn atom, and its other values are for a path on which SnCl₃ goes to the Sn atom and Cl to the Ge atom.", "r²SCAN+rVV10": -2.6, "HSE06-D3(BJ)": -2.88, "rev-vdW-DF2": -2.22, "RPBE": -1.25}], "agreement": {"margin": 0.03, "all methods but RPBE and ωB97M-V on a cluster": {"on_each_member's_sign": {"agree": 12, "disagree": 0}, "on_each_pair's_order": {"agree": 61, "disagree": 0, "too_close_to_tell": 5}}, "all methods": {"on_each_member's_sign": {"agree": 12, "disagree": 0}, "on_each_pair's_order": {"agree": 48, "disagree": 10, "too_close_to_tell": 8}}, "HSE06-D3(BJ) against r²SCAN+rVV10": {"on_each_member's_sign": {"agree": 12, "disagree": 0}, "on_each_pair's_order": {"agree": 61, "disagree": 0, "too_close_to_tell": 5}, "mean_difference": -0.214, "mean_absolute_difference_as_percent_of_the_mean_size": 11.0, "mean_absolute_difference_in_changes_between_members_as_percent_of_their_mean_size": 15.5}, "rev-vdW-DF2 against r²SCAN+rVV10": {"on_each_member's_sign": {"agree": 12, "disagree": 0}, "on_each_pair's_order": {"agree": 62, "disagree": 0, "too_close_to_tell": 4}, "mean_difference": 0.392, "mean_absolute_difference_as_percent_of_the_mean_size": 20.1, "mean_absolute_difference_in_changes_between_members_as_percent_of_their_mean_size": 5.0}, "RPBE against r²SCAN+rVV10": {"on_each_member's_sign": {"agree": 12, "disagree": 0}, "on_each_pair's_order": {"agree": 48, "disagree": 8, "too_close_to_tell": 10}, "mean_difference": 1.05, "mean_absolute_difference_as_percent_of_the_mean_size": 53.7, "mean_absolute_difference_in_changes_between_members_as_percent_of_their_mean_size": 51.1}, "ωB97M-V on a cluster against r²SCAN+rVV10": {"on_each_member's_sign": {"agree": 7, "disagree": 0}, "on_each_pair's_order": {"agree": 18, "disagree": 0, "too_close_to_tell": 3}, "mean_difference": -0.181, "mean_absolute_difference_as_percent_of_the_mean_size": 10.3, "mean_absolute_difference_in_changes_between_members_as_percent_of_their_mean_size": 19.1}}}, {"quantity": "the adsorption energy, in eV", "methods_and_checks": ["Plane-wave PAW DFT on slabs in the DFT code, with no zero-point terms. A learned potential proposed the structures, r²SCAN+rVV10 converged them, and any other method is a single point on those. This sort of step missed our check against measurements. Against 3 measured activation energies of hydrides' and HCl's sticking on Si(001) and Ge(001), with zero-point terms added and the lowest of our mechanisms for each, r²SCAN+rVV10 was off by 0.33 eV on average (98% of their mean size), and too low in each. On the same structures the error was 0.26 eV (77%) in HSE06-D3(BJ), 0.21 eV (62%) in rev-vdW-DF2, 0.19 eV (57%) in RPBE. An apparent activation energy of sticking is only a rough measure of the saddle's energy from the gas. RPBE has no dispersion term, so can put a state that dispersion binds, as it does a large adsorbed molecule, far too high. The methods' agreement is therefore also counted without it. A value “on a cluster” is a hybrid's on the slab, corrected to the named method on a cluster that is cut from it, and so isn't independent of that hybrid's."], "members": [{"member": "Ga(CH₃)₃(g) → Ga(CH₃)₂* + CH₃*", "note": "Its reaction energy is for the product in which Ga(CH₃)₂ goes to the Sn atom and CH₃ to the Ge atom, and its other values are for a path on which Ga(CH₃)₂ goes to the Ge atom and CH₃ to the Sn atom.", "r²SCAN+rVV10": -0.75, "HSE06-D3(BJ)": -0.82, "rev-vdW-DF2": -0.54, "RPBE": 0.28, "ωB97M-V on a cluster": -0.73}, {"member": "GeCl₄(g) → GeCl₃* + Cl*", "note": "Its own record lists a doubt. Its reaction energy is for the product in which GeCl₃ goes to the Ge atom and Cl to the Sn atom, and its other values are for a path on which GeCl₃ goes to the Sn atom and Cl to the Ge atom.", "r²SCAN+rVV10": -0.48, "HSE06-D3(BJ)": -0.67, "rev-vdW-DF2": -0.43, "RPBE": 0.41, "ωB97M-V on a cluster": -0.63}, {"member": "Ge₂H₆(g) → GeH₃* + GeH₃*", "note": "Its own record lists a doubt.", "r²SCAN+rVV10": -0.56, "HSE06-D3(BJ)": -0.72, "rev-vdW-DF2": -0.46, "RPBE": 0.16, "ωB97M-V on a cluster": -0.65}, {"member": "SiCl₄(g) → SiCl₃* + Cl*", "note": "Its own record lists a doubt.", "r²SCAN+rVV10": -0.45, "HSE06-D3(BJ)": -0.65, "rev-vdW-DF2": -0.4, "RPBE": 0.38, "ωB97M-V on a cluster": -0.61}, {"member": "SiHCl₃(g) → SiHCl₂* + Cl*", "r²SCAN+rVV10": -0.5, "HSE06-D3(BJ)": -0.69, "rev-vdW-DF2": -0.44, "RPBE": 0.38, "ωB97M-V on a cluster": -0.66}, {"member": "SiH₂Cl₂(g) → SiH₂Cl* + Cl*", "r²SCAN+rVV10": -0.51, "HSE06-D3(BJ)": -0.67, "rev-vdW-DF2": -0.44, "RPBE": 0.38, "ωB97M-V on a cluster": -0.67}, {"member": "SiH₃CH₃(g) → SiH₃* + CH₃*", "r²SCAN+rVV10": -0.53, "HSE06-D3(BJ)": -0.65, "rev-vdW-DF2": -0.45, "RPBE": 0.17, "ωB97M-V on a cluster": -0.6}, {"member": "SiH₃Cl(g) → SiH₃* + Cl*", "r²SCAN+rVV10": -0.47, "HSE06-D3(BJ)": -0.59, "rev-vdW-DF2": -0.41, "RPBE": 0.14, "ωB97M-V on a cluster": -0.6}, {"member": "Si₂H₆(g) → SiH₃* + SiH₃*", "note": "Its own record lists a doubt.", "r²SCAN+rVV10": -0.49, "HSE06-D3(BJ)": -0.66, "rev-vdW-DF2": -0.4, "RPBE": 0.23, "ωB97M-V on a cluster": -0.59}, {"member": "Si₃H₈(g) → Si₂H₅* + SiH₃*", "note": "Its own record lists a doubt. Its reaction energy is for the product in which Si₂H₅ goes to the Sn atom and SiH₃ to the Ge atom, and its other values are for a path on which Si₂H₅ goes to the Ge atom and SiH₃ to the Sn atom.", "r²SCAN+rVV10": -0.63, "HSE06-D3(BJ)": -0.88, "rev-vdW-DF2": -0.56, "RPBE": 0.41, "ωB97M-V on a cluster": -0.77}], "agreement": {"margin": 0.03, "all methods but RPBE and ωB97M-V on a cluster": {"on_each_member's_sign": {"agree": 10, "disagree": 0}, "on_each_pair's_order": {"agree": 21, "disagree": 1, "too_close_to_tell": 23}}, "all methods": {"on_each_member's_sign": {"agree": 0, "disagree": 10}, "on_each_pair's_order": {"agree": 6, "disagree": 19, "too_close_to_tell": 20}}, "HSE06-D3(BJ) against r²SCAN+rVV10": {"on_each_member's_sign": {"agree": 10, "disagree": 0}, "on_each_pair's_order": {"agree": 24, "disagree": 1, "too_close_to_tell": 20}, "mean_difference": -0.163, "mean_absolute_difference_as_percent_of_the_mean_size": 30.4, "mean_absolute_difference_in_changes_between_members_as_percent_of_their_mean_size": 60.5}, "rev-vdW-DF2 against r²SCAN+rVV10": {"on_each_member's_sign": {"agree": 10, "disagree": 0}, "on_each_pair's_order": {"agree": 24, "disagree": 0, "too_close_to_tell": 21}, "mean_difference": 0.084, "mean_absolute_difference_as_percent_of_the_mean_size": 15.6, "mean_absolute_difference_in_changes_between_members_as_percent_of_their_mean_size": 46.0}, "RPBE against r²SCAN+rVV10": {"on_each_member's_sign": {"agree": 0, "disagree": 10}, "on_each_pair's_order": {"agree": 14, "disagree": 9, "too_close_to_tell": 22}, "mean_difference": 0.831, "mean_absolute_difference_as_percent_of_the_mean_size": 154.7, "mean_absolute_difference_in_changes_between_members_as_percent_of_their_mean_size": 174.5}, "ωB97M-V on a cluster against r²SCAN+rVV10": {"on_each_member's_sign": {"agree": 10, "disagree": 0}, "on_each_pair's_order": {"agree": 22, "disagree": 1, "too_close_to_tell": 22}, "mean_difference": -0.114, "mean_absolute_difference_as_percent_of_the_mean_size": 22.0, "mean_absolute_difference_in_changes_between_members_as_percent_of_their_mean_size": 63.4}}}]}